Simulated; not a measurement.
{"formula": "IrAsS", "space_group": "Pca2_1", "property": "infrared spectrum", "method": {"name": "r²SCAN, from the harmonic vibrations at Γ and the Born charges", "program": "dft", "known_error": "In our tests of r²SCAN on 200 measured infrared and Raman lines of 41 crystals, half of the frequencies were within 1.6% and nine in ten within 7%, soft ones worst, but no intensity was compared with a measurement."}, "notes": ["By symmetry, the optical modes are 9A2, seen in Raman spectra alone; and 8A1 + 8B1 + 8B2, seen in both Raman and infrared spectra.", "Only a few kinds of bond are examined in naming a mode's motion, so it may also stretch others.", "The lines are at their harmonic, transverse frequencies. Stability away from Γ wasn't calculated. Intensities are areas, averaged over directions and for a mole of the formula as it's written. A relative one has the largest as 100, and is null where symmetry forbids the line. Brackets give the direction of the field that is absorbed. Only the main shares of the kinetic energy are given.", "The values leave out spin–orbit coupling.", "The remaining notes are on the crystal's structure and ground state.", "The gap in r²SCAN is typically 20 to 30% too narrow, by our tests."], "caution": "Some of these results are doubtful; see the notes after them.", "values": {"infrared_active_lines": 24, "strongest_line_cm-1": 288, "its_intensity_km_per_mol": 122, "total_intensity_km_per_mol": 549, "highest_polar_longitudinal_frequency_cm-1": 397, "lines": [{"frequency_cm-1": 129, "symmetry": "A2", "relative_intensity": null, "raman_active": true, "kinetic_energy": "Ir 82%"}, {"frequency_cm-1": 133, "symmetry": "A1 (∥ c)", "relative_intensity": 2, "raman_active": true, "kinetic_energy": "Ir 80%, As 16%"}, {"frequency_cm-1": 133, "symmetry": "B2 (∥ b)", "relative_intensity": 2, "raman_active": true, "kinetic_energy": "Ir 80%, As 16%"}, {"frequency_cm-1": 134, "symmetry": "B1 (∥ a)", "relative_intensity": 2, "raman_active": true, "kinetic_energy": "Ir 81%"}, {"frequency_cm-1": 143, "symmetry": "A2", "relative_intensity": null, "raman_active": true, "kinetic_energy": "Ir 84%"}, {"frequency_cm-1": 144, "symmetry": "A2", "relative_intensity": null, "raman_active": true, "kinetic_energy": "Ir 84%"}, {"frequency_cm-1": 172, "symmetry": "B1 (∥ a)", "relative_intensity": 4, "raman_active": true, "kinetic_energy": "Ir 96%"}, {"frequency_cm-1": 173, "symmetry": "B2 (∥ b)", "relative_intensity": 4, "raman_active": true, "kinetic_energy": "Ir 97%"}, {"frequency_cm-1": 174, "symmetry": "A1 (∥ c)", "relative_intensity": 4, "raman_active": true, "kinetic_energy": "Ir 98%"}, {"frequency_cm-1": 218, "symmetry": "A2", "relative_intensity": null, "raman_active": true, "kinetic_energy": "As 76%, Ir 17%"}, {"frequency_cm-1": 222, "symmetry": "A1 (∥ c)", "relative_intensity": 37, "raman_active": true, "kinetic_energy": "As 79%, Ir 18%"}, {"frequency_cm-1": 227, "symmetry": "B2 (∥ b)", "relative_intensity": 37, "raman_active": true, "kinetic_energy": "As 77%, Ir 19%"}, {"frequency_cm-1": 230, "symmetry": "B1 (∥ a)", "relative_intensity": 48, "raman_active": true, "kinetic_energy": "As 74%, Ir 21%"}, {"frequency_cm-1": 256, "symmetry": "A1 (∥ c)", "relative_intensity": 8, "raman_active": true, "kinetic_energy": "As 90%"}, {"frequency_cm-1": 262, "symmetry": "B2 (∥ b)", "relative_intensity": 3, "raman_active": true, "kinetic_energy": "As 93%"}, {"frequency_cm-1": 262, "symmetry": "B1 (∥ a)", "relative_intensity": 69, "raman_active": true, "kinetic_energy": "As 82%, Ir 17%"}, {"frequency_cm-1": 262, "symmetry": "A1 (∥ c)", "relative_intensity": 93, "raman_active": true, "kinetic_energy": "As 80%, Ir 16%"}, {"frequency_cm-1": 263, "symmetry": "A2", "relative_intensity": null, "raman_active": true, "kinetic_energy": "As 86%"}, {"frequency_cm-1": 283, "symmetry": "A2", "relative_intensity": null, "raman_active": true, "kinetic_energy": "As 82%"}, {"frequency_cm-1": 285, "symmetry": "B1 (∥ a)", "relative_intensity": 21, "raman_active": true, "kinetic_energy": "As 89%"}, {"frequency_cm-1": 288, "symmetry": "B2 (∥ b)", "relative_intensity": 100, "raman_active": true, "kinetic_energy": "As 70%, Ir 27%"}, {"frequency_cm-1": 326, "symmetry": "A1 (∥ c)", "relative_intensity": 5, "raman_active": true, "kinetic_energy": "S 90%", "motion": "stretches Ir–S"}, {"frequency_cm-1": 336, "symmetry": "B2 (∥ b)", "relative_intensity": 0, "raman_active": true, "kinetic_energy": "S 96%", "motion": "stretches Ir–S"}, {"frequency_cm-1": 336, "symmetry": "B1 (∥ a)", "relative_intensity": 6, "raman_active": true, "kinetic_energy": "S 89%", "motion": "stretches Ir–S"}, {"frequency_cm-1": 340, "symmetry": "A1 (∥ c)", "relative_intensity": 2, "raman_active": true, "kinetic_energy": "S 93%", "motion": "stretches Ir–S"}, {"frequency_cm-1": 342, "symmetry": "A2", "relative_intensity": null, "raman_active": true, "kinetic_energy": "S 96%", "motion": "stretches Ir–S"}, {"frequency_cm-1": 363, "symmetry": "A2", "relative_intensity": null, "raman_active": true, "kinetic_energy": "S 94%", "motion": "stretches Ir–S"}, {"frequency_cm-1": 364, "symmetry": "B1 (∥ a)", "relative_intensity": 0, "raman_active": true, "kinetic_energy": "S 93%", "motion": "stretches Ir–S"}, {"frequency_cm-1": 367, "symmetry": "B2 (∥ b)", "relative_intensity": 0, "raman_active": true, "kinetic_energy": "S 93%", "motion": "stretches Ir–S"}, {"frequency_cm-1": 374, "symmetry": "A1 (∥ c)", "relative_intensity": 2, "raman_active": true, "kinetic_energy": "S 93%", "motion": "stretches As–S"}, {"frequency_cm-1": 392, "symmetry": "A2", "relative_intensity": null, "raman_active": true, "kinetic_energy": "S 89%", "motion": "stretches As–S"}, {"frequency_cm-1": 394, "symmetry": "B2 (∥ b)", "relative_intensity": 0, "raman_active": true, "kinetic_energy": "S 89%", "motion": "stretches As–S"}, {"frequency_cm-1": 397, "symmetry": "B1 (∥ a)", "relative_intensity": 0, "raman_active": true, "kinetic_energy": "S 92%", "motion": "stretches As–S"}]}, "structure": {"cell": {"a": 5.811, "b": 5.815, "c": 5.807}, "sites": [["Ir", "4a", 0.0015, 0.2459, 0], ["As", "4a", 0.1167, 0.6336, 0.1162], ["S", "4a", 0.1129, 0.1355, 0.3871]], "relaxed_in": "r²SCAN", "starting_structure": "a calculated one from the Open Quantum Materials Database"}, "ground_state": {"method": "r²SCAN", "program": "dft", "energy_above_hull_meV_per_atom": 0, "magnetic_order": "none"}, "notes_on_the_results": {"notes": ["The second strongest line, at 262 cm⁻¹, is 93% as strong as the strongest, so a small error could make them change places.", "The Born charges, as means over directions and each element's atoms, are −3.33 for Ir, 2.96 for As and 0.37 for S. A line's dipole needn't follow from the mean Born charges, since their principal values run from −4.31 to −2.78 for Ir and from 0.08 to 0.83 for S."]}, "run_times": {"this_property": ["r²SCAN DFPT Γ-point phonons, permittivity and Born charges with their ground state (12 atoms, 96 k-points, further k-points of its own for the field's response): 63 s on 16 vCPUs (AMD EPYC)."]}}